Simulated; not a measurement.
{"formula": "Ba4NpN5", "space_group": "I4", "property": "band gap", "method": {"name": "HSE06, without phonons or spin–orbit coupling, but for the values that name the coupling", "program": "dft", "known_error": "In our three tests on gaps that end in an empty f level, HSE06 without spin–orbit coupling lay 0 to 1.1 eV above the measured optical gap."}, "notes": ["HSE06's band edges were sought on its k-mesh, at points where the ground state's bands lie at or near their edges, and where its own levels pointed to a narrower gap. So a place that symmetry doesn't fix is usually taken from those bands, and is only rough.", "The change that spin–orbit coupling makes to the gap is from HSE06 made self-consistent with it.", "Coordinates of k are in the reciprocal axes of the conventional cell."], "values": {"band_gap_eV": 1.58, "gap_type": "indirect", "valence_top_at": "zone-boundary point k = (0.5, 0.5, 0)", "conduction_bottom_at": "near k = (1, 0, 0.2)", "least_direct_gap_eV": 1.95, "least_direct_gap_at": "near k = (0.4, 0.4, 0)", "band_gap_with_spin_orbit_eV": 1.46, "least_direct_gap_with_spin_orbit_eV": 1.75}, "structure": {"cell": {"a": 8.55, "c": 5.59}, "sites": [["Ba", "8c", 0.1035, 0.2949, 0], ["Np", "2a", 0, 0, 0.4851], ["N", "2a", 0, 0, 0.0971], ["N", "8c", 0.079, 0.2277, 0.5024]], "relaxed_in": "r²SCAN", "starting_structure": "a calculated one from the Alexandria database"}, "ground_state": {"method": "r²SCAN", "program": "dft", "energy_above_hull_meV_per_atom": 0, "band_gap_eV": 0.55, "band_gap_with_spin_orbit_eV": 0.42, "magnetic_order": "none"}, "notes_on_the_results": {"notes": ["The coupling changes the ground state's gap by at most a third, and on average narrows its direct gaps by under a third of the least one, so the bands are taken not to be inverted by it."]}, "run_times": {"this_property": ["HSE06 single point with band energies, 2 runs (10 atoms, bands at 5 k-points): 2.0 min (81 k-points) and 3.9 min (5×5×5 k-mesh) on 16 vCPUs.", "HSE06+SOC single point with band energies (10 atoms, 81 k-points, bands at 4 k-points): 5.3 min on 16 vCPUs (AMD EPYC).", "Together these used 3.0 vCPU-hours."]}}